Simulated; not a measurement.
{"formula": "Ga3Al2P3S3", "space_group": "Pmm2", "property": "point defect", "of": {"defect": "P vacancy", "site": ["P", "1c", 0.5, 0, 0.7445]}, "method": {"name": "r²SCAN supercell at one k-point, searched from several starting structures in PBEsol, corrected for its size, and set against HSE06's band edges", "program": "VASP 6.6.1, with our DFT code for the band edges and the permittivity, and pydefect 0.10.1 for the correction", "known_error": "Seven anion vacancies' levels were 0.6 eV from measured ones on average; formation energies were 0.5 eV off for Schottky and Frenkel pairs, nearly all in halides, and a like calculation of neutral oxygen vacancies was 0.8 eV off."}, "notes": ["The remaining notes are on the crystal's structure and ground state.", "The gap in r²SCAN is typically 20 to 30% too narrow, by our tests."], "caution": "Some of these results are doubtful; see the notes after them.", "structure": {"cell": {"a": 3.784, "b": 11.364, "c": 5.423}, "sites": [["Ga", "1a", 0, 0, 0], ["Ga", "2h", 0.5, 0.1678, 0.492], ["Al", "2g", 0, 0.344, 0.9824], ["P", "1c", 0.5, 0, 0.7445], ["P", "2g", 0, 0.1737, 0.2393], ["S", "1b", 0, 0.5, 0.2175], ["S", "2h", 0.5, 0.3362, 0.7348]], "relaxed_in": "r²SCAN", "starting_structure": "a calculated one, made by putting other elements into a structure from the Materials Project or the Crystallography Open Database and relaxing it with the learned potential PET-OMat"}, "values": {"host_band_gap_eV": 2.67, "stable_charges": [3, 1, 0, -1, -3], "further_charges_may_be_stable": true, "transition_levels": [{"charges": "+3/+1", "above_valence_band_eV": 0.16, "below_conduction_band_eV": 2.51}, {"charges": "+1/0", "above_valence_band_eV": 1.12, "below_conduction_band_eV": 1.55}, {"charges": "0/-1", "above_valence_band_eV": 1.14, "below_conduction_band_eV": 1.53}, {"charges": "-1/-3", "above_valence_band_eV": 2.28, "below_conduction_band_eV": 0.39}], "formation_energy_with_fermi_level_at_valence_band_top_eV": {"+3": 1.18, "+2": 1.42, "+1": 1.51, "0": 2.63, "-1": 3.77, "-2": 6.17, "-3": 8.33}, "formation_energy_with_fermi_level_in_mid_gap_eV": 2.43, "growth_for_these_energies": {"favours_the_defect": "most", "chemical_potentials_from_elements_at_0_K_eV": {"P": -1.05}, "in_equilibrium_with": ["the phases into which the crystal would decompose, in its place", "elemental Ga", "solid GaP from the Materials Project"]}, "opposite_growth": {"chemical_potentials_from_elements_at_0_K_eV": {"P": 0.0}, "in_equilibrium_with": ["the phases into which the crystal would decompose, in its place", "elemental P"], "adds_to_formation_energy_eV": 1.05}, "unpaired_electrons": {"+3": 0, "+1": 0, "0": 1, "-1": 0, "-3": 0}, "capture_of_a_carrier": {"charge_before": 0, "captures": "electron", "zero_phonon_line_eV": 1.53, "relaxation_energy_eV": 0.56, "mean_phonon_energy_meV": 20, "huang_rhys_factor": 28.6, "classical_barrier_to_nonradiative_capture_eV": 0.42, "emission_peak_if_radiative_eV": 0.97, "emission_width_at_300_K_eV": 0.41}}, "ground_state": {"method": "r²SCAN", "program": "our DFT code", "energy_above_hull_meV_per_atom": 37, "magnetic_order": "none"}, "notes_on_the_results": {"notes": ["Charges from +3 to −3 were calculated, in a supercell of 66 atoms whose images lie 10.8 Å apart. There, at one mean-value k-point, away from Γ, VASP relaxed 21 defect structures with PBEsol, and then, with r²SCAN, the best at each charge that the defect held. A relaxation stops, often at its first step in the second functional, once it is predicted to gain under 4 meV more in the first or 8 meV in the second, and that gain is counted. One that runs out of steps may have up to 50 meV left. The size correction (after Kumagai and Oba) uses a static permittivity of 8.6 to 10.1 by axis. Of two sites it is on the one that is lowest at a charge of +3, by 0.17 eV in PBEsol. Its other charges were started only there, and on another site its levels may differ.", "Aligned by the mean electrostatic potential, HSE06's valence-band top lies 0.35 eV below r²SCAN's, and its conduction-band bottom 0.11 eV above r²SCAN's, whose gap is 2.21 eV with the supercell's settings. Unless it is said below, a deep level stays put while those edges move, so its depth changes by that edge's shift.", "The level (+3/+1) takes more than one electron at once, but there the charge +2 lies 0.07 eV higher, so near that a negative U isn't shown. The level (−1/−3) takes more than one electron at once (negative U), and there the charge −2 lies 0.12 eV higher.", "At a charge of +3, its 4 nearest Ga (at first 2.35 Å away) move about 0.55 Å outwards. At a charge of +1, its 4 nearest Ga (at first 2.35 Å away) move by up to 0.4 Å outwards and 0.3 Å inwards. At a charge of 0, with one unpaired electron and 37% of the atoms' spin on two Ga, its 4 nearest Ga (at first 2.35 Å away) move by up to 0.4 Å inwards. At a charge of −1, its 4 nearest Ga (at first 2.35 Å away) move about 0.35 Å inwards. At a charge of −3, one Ga atom nearby moves 1.6 Å towards the site, and then has 3 Ga at 2.48 Å and 2 P at 2.97 to 3.00 Å.", "These energies put the crystal 37 meV per atom above its competing phases of other formulas, so it is taken as level with them, which narrows the chemical potentials' range or fixes them.", "At a charge of 0 the defect can capture an electron from the conduction-band bottom, which frees 1.53 eV. The atoms then move, by 5.0 amu^½ Å in mass-weighted distance, and give 0.56 eV to phonons, so the emission peaks at 0.97 eV. Of that relaxation, 0.05 eV is the correction for the cell's size, mostly for the ions' polarisation beyond it. The motion and its forces are only those within the cell. By the forces that set off that motion, the phonons' mean energy is 20 meV, and so the Huang–Rhys factor is 29. That makes the band 0.25 eV wide at half its height in the cold, and 0.41 eV at 300 K. The two states' parabolas cross 0.42 eV up, which is the classical barrier to capture without light. Any error in HSE06's gap passes into these energies. Stiff modes rule the phonons' mean energy, so the Huang–Rhys factor is a lower bound. In our tests in GaN, this method's emission peaks were 0.15 to 0.9 eV too low.", "That near the valence-band top, and at so high a charge, (+3/+1) may not lie in the gap at all, given the error of the correction for the cell's size.", "The size correction reaches 1.9 eV, so the energy at a charge of −3 is less sure. The level (+3/+1) lies inside r²SCAN's own valence band, and would leave the gap if it moved with that edge to HSE06's. The charge 0 is stable by only 0.01 eV, which is within this method's error, so it may not be stable at all. Only the nearest neighbours are listed, so longer bonds may be left out. HSE06 often makes so wide a gap too narrow, by a few tenths of an eV or, in the widest, by over 2 eV, so levels may lie further from one edge or both than is given, and one just inside the true gap may be missed. The edges' error also passes into the formation energies of charged states, and of those with a shallow or localised carrier."]}, "run_times": {"this_property": ["Our DFT code, r²SCAN single point (11 atoms, 40 k-points): 10 s on 4 vCPUs (Intel Xeon).", "Our DFT code, HSE06 single point with band energies (11 atoms, 36 k-points, bands at 4 k-points): 73 s on 16 vCPUs (Intel Xeon).", "Our DFT code, r²SCAN single point with band energies (11 atoms, 96 k-points, bands at 4 k-points): 18 s on 4 vCPUs (Intel Xeon).", "Our DFT code, r²SCAN DFPT Γ-point phonons, permittivity and Born charges with their ground state (11 atoms, 64 k-points, further k-points of its own for the field's response): 59 s on 16 vCPUs (Intel Xeon).", "pydefect, finite-size charge corrections, 26 runs: 1 to 3 s each on 4 vCPUs, summing to 51 s.", "Its runs, timed or not, include those on the perfect crystal, and any on an element, but not those behind its hull of competing phases."]}}